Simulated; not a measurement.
{"formula": "TiAs2O7", "space_group": "C2/c", "property": "point defect", "of": {"defect": "O vacancy", "site": ["O", "8f", 0.2408, 0.0086, 0.9228]}, "method": {"name": "HSE06 supercell at one k-point, with the atoms held where r²SCAN left them after a search in PBEsol, and corrected for its size", "program": "VASP 6.6.1, with our DFT code for the band gap and the permittivities, and pydefect 0.10.1 for the correction", "known_error": "Seven anion vacancies' levels were 0.5 eV from measured ones on average."}, "notes": ["Only the nearest neighbours are listed, so longer bonds may be left out.", "In such a compound of Ti, HSE06's gap may be too wide as well as too narrow, and the levels' depths err with it.", "The remaining notes are on the crystal's structure and ground state.", "In a wide-gap oxide of Ti, V, Nb, Ta, Mo or W, the gap in r²SCAN is typically 0 to 15% below the measured edge of absorption, by our tests."], "caution": "Some of these results are doubtful; see the notes after them.", "structure": {"cell": {"a": 6.903, "b": 7.973, "c": 9.459, "beta": 103.96}, "sites": [["Ti", "4a", 0, 0, 0], ["As", "8f", 0.1945, 0.3664, 0.1988], ["O", "4e", 0, 0.4716, 0.25], ["O", "8f", 0.1059, 0.1817, 0.13], ["O", "8f", 0.1296, 0.1607, 0.6466], ["O", "8f", 0.2408, 0.0086, 0.9228]], "relaxed_in": "r²SCAN", "starting_structure": "a measured one from the Crystallography Open Database"}, "values": {"host_band_gap_eV": 4.58, "stable_charges": [2, 0], "further_charges_may_be_stable": true, "transition_levels": [{"charges": "+2/0", "above_valence_band_eV": 2.35, "below_conduction_band_eV": 2.23}]}, "ground_state": {"method": "r²SCAN", "program": "our DFT code", "energy_above_hull_meV_per_atom": 0, "magnetic_order": "none"}, "notes_on_the_results": {"notes": ["Charges from +2 to 0 were calculated, in a supercell of 80 atoms whose images lie 10.3 Å apart. There, at one mean-value k-point, away from Γ, VASP relaxed ten defect structures with PBEsol, and then, with r²SCAN, the best at each charge that the defect held. A relaxation stops, often at its first step in the second functional, once it is predicted to gain under 4 meV more in the first or 8 meV in the second, and that gain is counted. One that runs out of steps may have up to 50 meV left. The size correction (after Kumagai and Oba) uses a static permittivity of 14 to 21 by axis. Of three sites it is on the one that is lowest at a charge of +2, by 0.21 and 0.45 eV in PBEsol. Its other charges were started only there, and on another site its levels may differ. Of the four sites that O has, only three were calculated.", "VASP then ran HSE06 on three of the defect's structures and on the perfect cell, with the atoms held. Those are the states that were stable in r²SCAN or might become so, and the hybrid hasn't tested any other charge. The valence-band top is the perfect cell's highest level, moved by r²SCAN's step from its k-point to the true top, and the gap of 4.6 eV is HSE06's by our DFT code.", "As the Fermi level rises through the gap, the defect's charge goes from +2 to 0. (+2/0) lies 2.35 eV above the valence-band top and 2.23 eV below the conduction-band bottom. It takes more than one electron at once (negative U), and there the charge +1 lies 0.95 eV higher. No negative state was found to be stable in the gap.", "Counting from the valence-band top, the study from r²SCAN's energies, in the same gap, has (+2/0) at 2.22 eV.", "At a charge of +2, one As atom nearby moves 1.4 Å away from the site, and then has 4 O at 1.67 to 1.84 Å. At a charge of 0, its nearest As (at first 1.66 Å away) moves about 0.3 Å inwards, and its nearest Ti (at first 1.97 Å away) moves about 0.3 Å outwards.", "No run was made at a negative charge, since the search stops where PBEsol shows no level of the defect's own for more electrons, so such a state isn't ruled out.", "Another form of this crystal is 5 meV per atom lower, so this one may be unstable to a distortion that this supercell can't hold."]}, "run_times": {"this_property": ["Our DFT code, r²SCAN single point (20 atoms, 45 k-points): 10 s on 4 vCPUs (AMD EPYC).", "Our DFT code, HSE06 single point with band energies (20 atoms, 30 k-points, bands at 3 k-points): 74 s on 16 vCPUs (AMD EPYC).", "Our DFT code, r²SCAN single point with band energies (20 atoms, 75 k-points, bands at 4 k-points): 29 s on 4 vCPUs (AMD EPYC).", "Our DFT code, r²SCAN DFPT Γ-point phonons, permittivity and Born charges with their ground state (20 atoms, 45 k-points, further k-points of its own for the field's response): 58 s on 16 vCPUs (AMD EPYC).", "pydefect, finite-size charge corrections, 10 runs: 2 to 3 s each on 4 vCPUs, summing to 25 s.", "Its runs, timed or not, include those on the perfect crystal, and the semilocal search for the defect's structures."]}}